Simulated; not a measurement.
{"formula": "RhPt3Cu2", "space_group": "P4/mmm", "property": "magnetic ground state among collinear orders", "method": {"name": "r²SCAN", "program": "dft", "known_error": "On metals with no moment on V to Ni or in an f shell in our tests, it told rightly whether a magnet has a net moment or is an antiferromagnet in 4 of 7, gave moments to 7 of 18 that have no magnetic order, and made weak magnets' moments several times too large. Its competing phases and elements may have used any of our builds. Put on one zero, their energies agreed within 0.13 meV per atom in nine of ten, but about one magnetic run in fifty ended in another state."}, "notes": ["The moments are spins alone, and a site's is that within a sphere whose radius is about 0.4 of its atom's shortest bond.", "A label such as Pt1 counts that element's sites, in the structure's order.", "The values with spin–orbit coupling rest on a further run, with no atom moved and the spins started along c. All the others leave it out.", "The magnetic orders were compared without spin–orbit coupling, which is strong on Rh, and can change which is lowest.", "r²SCAN can give a metal moments that are too large, or that the real one lacks, and can choose the wrong order."], "caution": "Some of these results are doubtful; see the notes after them.", "values": {"magnetic_order": "ferromagnetic", "kind_of_order_is_decided_in_this_method": true, "net_moment_μB_per_formula_unit": 1.68, "magnetisation_T": 0.24, "site_moments_μB": {"Rh": 0.96, "Pt1": 0.06, "Pt2": 0.31, "Cu": 0.06}, "spin_polarisation_at_fermi_level_percent": -6, "with_spin_orbit": {"sizes_of_spin_moments_μB": {"Rh": 1.04, "Pt": {"from": 0.05, "to": 0.32}}, "net_spin_moment_μB_per_formula_unit": 1.76}, "without_it_on_the_same_k_points": {"sizes_of_spin_moments_μB": {"Rh": 1.16, "Pt": {"from": 0.07, "to": 0.36}}, "net_spin_moment_μB_per_formula_unit": 1.99}, "list_of_orders": [{"order": "parallel spins", "energy_meV_per_magnetic_atom": 0}, {"order": "spins opposed in none of the Rh–Rh pairs at 2.74 Å and all at 11.08 Å", "energy_meV_per_magnetic_atom": 5.8}, {"order": "spins opposed in 1/4 of the Rh–Rh pairs at 2.74 Å and none at 11.08 Å (0.7 μB on Rh)", "energy_meV_per_magnetic_atom": 54}, {"order": "spins opposed in 1/4 of the Rh–Rh pairs at 2.74 Å and all at 11.08 Å (0.7 μB on Rh)", "energy_meV_per_magnetic_atom": 57}, {"order": "spins opposed in all of the Rh–Rh pairs at 2.74 Å and none at 11.08 Å (0.4 μB on Rh)", "energy_meV_per_magnetic_atom": 68}]}, "structure": {"cell": {"a": 2.743, "c": 11.059}, "sites": [["Rh", "1a", 0, 0, 0], ["Pt", "1d", 0.5, 0.5, 0.5], ["Pt", "2h", 0.5, 0.5, 0.1752], ["Cu", "2g", 0, 0, 0.3386]], "relaxed_in": "r²SCAN", "starting_structure": "a calculated one from the Alexandria database"}, "ground_state": {"method": "r²SCAN", "program": "dft", "energy_above_hull_meV_per_atom": 26}, "notes_on_the_results": {"notes": ["By their coarse meshes of k-points, the list's energies can be several meV off.", "The polarisation is averaged over about 0.1 eV, and is negative since it favours the minority spin.", "This is the lowest state found from 11 collinear starts. The list's distances and energies, per Rh, are from rougher runs with fewer k-points, on the structure relaxed from parallel spins. With the full k-points, and relaxed only where that promised a gain, the best other state lies 13.1 meV per Rh higher. The list leaves out further states, from +69 up."]}}